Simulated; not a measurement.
{"what": "The passage of one Ta atom through monolayer 1H-MoS₂ with a vacancy of one Mo and all its six S neighbours.", "series": ["Metals through monolayer 1H-MoS₂ with a vacancy of one Mo and all its six S neighbours (the metal changes)", "Ta through openings in monolayer 1H-MoS₂ (the opening changes)"], "method": "Plane-wave PAW DFT in our DFT code, with a smooth cutoff about 450 eV, Gaussian smearing of 0.01 eV, a dipole correction and a search for lower electronic states at each minimum and top. Structures, and every value that names no other method, are from r²SCAN+rVV10 on Γ alone, at its own lattice constant. The values of HSE06+rVV10, rev-vdW-DF2, RPBE are single points at those structures, and not their own minima or saddles. HSE06's rVV10 has our DFT code's own fitted damping. RPBE has no dispersion. Each value under energies includes the change that r²SCAN+rVV10 gave on a Γ-centred 3×3 k-mesh. The periodic cell is neutral, with one guest, and the sheet free-standing, with no substrate, metal film or field. Energies are static, with no zero-point or thermal terms, and with collinear spin and no spin–orbit coupling.", "search": "The learned potential PET-MAD-S 1.6 proposed the structures: it dropped the atom on up to ten spots of each face (or of one, where they're alike) and put it at 16 random places in the sheet, all within 3.8 Å of the defect's middle, and relaxed 8 ways through, of which 1 had its minima relaxed in DFT. The minima and tops given here were then relaxed in r²SCAN+rVV10, with every atom free and the cell fixed, the tops by a climbing elastic band. The atom was also dropped into the widest channel in r²SCAN+rVV10 itself. The path is the lowest over all those hops, which may be joined through copies by symmetry. Hops that looked far lower than the highest weren't climbed. No path was tried on which the atom stays behind in place of one of the sheet's, so a lower route may exist.", "lab_check": "The barriers are unchecked, as we found no measured one for a metal's passage through a known opening. Against related measurements, mostly on supported sheets or bulk crystals, r²SCAN+rVV10 missed two of our marks. Taking a top under the free atom's energy plus 0.3 eV as passable, it gave 4 of 5 reported outcomes (3 of them inferred with DFT's help), but not the only one that was blocked, Au at bilayer silica. For K on graphene it gave a binding 46% (0.46 eV) stronger, and a height just over 7% lower, than those on graphite, against marks of 25% and 7%. It met our marks on 6 bond lengths in graphene's holes (1.2% off on average; 4 are EXAFS fits of N-doped carbon powders) and on adatoms' sites and magnetism (5 of 6 right, but not Co's site).", "known_errors": "The search can miss a lower path or minimum. A second one, with other random starts and twice the effort, moved 5 of 58 random cases' barriers by over 0.1 eV: one down by 0.4 eV (53%), and four up by 8 to 14%. Another learned potential led DFT to a barrier over 0.1 eV lower in 2 of 27 (by 4 to 5%), and to such a deeper minimum in 1 of 28 (by 7% of its binding). Cells about twice as large moved 10 barriers by 0.05 eV on average (1.5% of their mean, but 45% of the smallest), and their binding energies by up to 7%, though the cases that depend most on the k-mesh weren't among them. In 4 cases VASP, on the same structures, differed by up to 0.02 eV in the barrier (at most 8%) and up to 0.13 eV in the binding energy (29% of that one).", "definitions": "A minimum counts if the guest has pulled none of the sheet's atoms from its place and lies within 4.6 Å of the defect's axis, or else only where no other was found. A landing is the lowest such one that an atom dropped from that side relaxed into, which can lie within the sheet, or at which the proposed paths stopped at over 2.1 Å from the middle on that side, if the way from there has the same top. A barrier is the path's top over that landing, so it leaves out the energy to get away again afterwards. The binding energy is the free atom's and the empty sheet's, less that of the deepest minimum that counts, which needn't lie on the path. A height is over the sheet's middle plane, as that lies about the atom. The solid metal is bcc Ta.", "empty_sheet": {"cell": "Mo26S48", "unstrained_lattice_constant_A": 3.172, "faces_are_alike": true, "widest_straight_channel_radius_to_the_nuclei_A": 3.09, "cell_moment_muB": {"r²SCAN+rVV10": 6.0, "HSE06+rVV10": 6.0, "rev-vdW-DF2": 6.0, "RPBE": 6.0}, "highest_filled_and_lowest_empty_level_from_the_upper_vacuum_eV": {"r²SCAN+rVV10": [-5.71, -5.42], "HSE06+rVV10": [-6.04, -5.33]}, "about": "This is the lowest form that was found from starts near the plain cut. One whose atoms have hopped to other sites could be lower.", "largest_move_as_the_opening_relaxed_A": 0.31}, "free_atom_moment_muB": {"r²SCAN+rVV10": 3.0, "HSE06+rVV10": 3.0, "rev-vdW-DF2": 3.0, "RPBE": 3.0}, "outcome": "In r²SCAN+rVV10 the opening holds the atom 6.7 eV more tightly than the perfect sheet does, so getting away costs more than passing.", "energies": {"barrier_from_above_eV": {"r²SCAN+rVV10": 0.89, "HSE06+rVV10": 0.57, "rev-vdW-DF2": 0.78, "RPBE": 1.02}, "binding_energy_eV": {"r²SCAN+rVV10": 9.85, "HSE06+rVV10": 9.42, "rev-vdW-DF2": 9.87, "RPBE": 9.3}, "top_over_the_free_atom_eV": {"r²SCAN+rVV10": -8.96, "HSE06+rVV10": -8.86, "rev-vdW-DF2": -9.09, "RPBE": -8.28}, "deepest_minimum_over_the_solid_metal_eV": {"r²SCAN+rVV10": -1.54}, "top_over_the_solid_metal_eV": {"r²SCAN+rVV10": -0.65}, "deepest_minimum_over_an_adatom_on_the_perfect_sheet_eV": {"r²SCAN+rVV10": -6.73, "HSE06+rVV10": -6.5, "rev-vdW-DF2": -6.7, "RPBE": -6.99}, "top_over_an_adatom_on_the_perfect_sheet_eV": {"r²SCAN+rVV10": -5.84, "HSE06+rVV10": -5.93, "rev-vdW-DF2": -5.92, "RPBE": -5.97}}, "agreement": {"barrier_from_above": "The 4 functionals span 0.45 eV (51% of r²SCAN+rVV10's value), and agree on the sign.", "binding_energy": "The 4 functionals span 0.57 eV (6% of r²SCAN+rVV10's value), and agree on the sign.", "top_over_the_free_atom": "The 4 functionals span 0.81 eV (9% of r²SCAN+rVV10's value), and agree on the sign."}, "rates": {"about": "log₁₀ of the passages a second of an atom at the upper landing, by Arrhenius's law with an assumed, and not calculated, attempt frequency of 10¹³ per second. It leaves out getting away on the far side, and the atom's leaving by easier ways.", "at_100_C": {"r²SCAN+rVV10": 1.0, "HSE06+rVV10": 5.3, "rev-vdW-DF2": 2.5, "RPBE": -0.8, "spread_in_decades": 6.1}, "at_400_C": {"r²SCAN+rVV10": 6.3, "HSE06+rVV10": 8.7, "rev-vdW-DF2": 7.2, "RPBE": 5.4, "spread_in_decades": 3.4}}, "landing_from_above": {"height_A": 0.65, "nearest_neighbours_A": {"S": [2.47, 2.47, 2.48], "Mo": [2.96, 2.96, 2.96, 2.96, 2.97, 2.97]}, "guest_hirshfeld_moment_muB": 0.04, "guest_bader_charge_e": 1.4, "sheet_bonds_opened": ["Mo–S from 2.51 to 3.78 Å", "Mo–S from 2.51 to 3.77 Å", "Mo–S from 2.51 to 3.75 Å"], "largest_move_of_a_sheet_atom_A": 1.21, "cell_moment_muB": {"r²SCAN+rVV10": 1.0, "HSE06+rVV10": 1.0, "rev-vdW-DF2": 1.0, "RPBE": 1.0}, "highest_filled_and_lowest_empty_level_from_the_upper_vacuum_eV": {"r²SCAN+rVV10": [-5.84, -5.75], "HSE06+rVV10": [-6.12, -5.78]}}, "top_of_the_path": {"height_A": -0.03, "nearest_neighbours_A": {"S": [2.29], "Mo": [2.76, 2.77, 3.12, 3.13, 3.2, 3.2]}, "guest_hirshfeld_moment_muB": 0.11, "guest_bader_charge_e": 1.02, "sheet_bonds_opened": ["Mo–S from 2.51 to 3.93 Å"], "largest_move_of_a_sheet_atom_A": 1.52, "cell_moment_muB": {"r²SCAN+rVV10": 1.0, "HSE06+rVV10": 1.0, "rev-vdW-DF2": 0.99, "RPBE": 1.0}, "highest_filled_and_lowest_empty_level_from_the_upper_vacuum_eV": {"r²SCAN+rVV10": [-5.88, -5.68], "HSE06+rVV10": [-6.2, -5.59]}, "energy_of_bending_the_sheet_alone_eV": 1.4}, "path": {"about": "From above to below, in r²SCAN+rVV10, without the finer mesh. Energies count from the landing from above, and the images' include the smearing's entropy.", "steps": [{"minimum_eV": 0.0, "height_A": 0.65, "nearest_neighbours_A": {"S": [2.47, 2.47, 2.48], "Mo": [2.96, 2.96, 2.96, 2.96, 2.97, 2.97]}}, {"hop": "climbed", "top_eV": 0.43, "images_height_A": [0.65, 0.65, 0.6, 0.58, 0.51], "images_eV": [0.0, 0.19, 0.19, 0.43, 0.4], "images_cell_moment_muB": [1.0, 1.0, 1.0, 1.0, 1.0]}, {"minimum_eV": 0.4, "height_A": 0.51, "nearest_neighbours_A": {"S": [2.36], "Mo": [2.83, 2.83, 3.01, 3.01, 3.11, 3.11]}}, {"hop": "climbed", "top_eV": 0.97, "images_height_A": [0.51, -0.03, -0.05, 0.01, 0.0], "images_eV": [0.4, 0.98, 0.8, 0.6, 0.49], "images_cell_moment_muB": [1.0, 1.0, 1.0, 1.0, 1.0]}, {"minimum_eV": 0.49, "height_A": 0.0, "nearest_neighbours_A": {"S": [2.35, 2.35], "Mo": [2.81, 2.81, 2.96, 2.96, 3.18, 3.18]}}, {"hop": "a copy of another by symmetry", "top_eV": 0.97, "images_height_A": [-0.0, -0.01, 0.05, 0.03, -0.51], "images_eV": [0.49, 0.6, 0.8, 0.98, 0.4], "images_cell_moment_muB": [1.0, 1.0, 1.0, 1.0, 1.0]}, {"minimum_eV": 0.4, "height_A": -0.51, "nearest_neighbours_A": {"S": [2.36], "Mo": [2.83, 2.83, 3.01, 3.01, 3.11, 3.11]}}, {"hop": "a copy of another by symmetry", "top_eV": 0.43, "images_height_A": [-0.51, -0.58, -0.6, -0.65, -0.65], "images_eV": [0.4, 0.43, 0.19, 0.19, 0.0], "images_cell_moment_muB": [1.0, 1.0, 1.0, 1.0, 1.0]}, {"minimum_eV": 0.0, "height_A": -0.65, "nearest_neighbours_A": {"S": [2.47, 2.47, 2.48], "Mo": [2.96, 2.96, 2.96, 2.96, 2.97, 2.97]}}], "crosses_this_far_from_the_axis_A": 0.0, "higher_paths_tops_eV": [1.09]}, "structures": {"about": "Cartesian positions in Å, from r²SCAN+rVV10, of the guest and of 24 of the sheet's atoms about its way.", "cell": [[14.276, 8.242, 0.0], [-14.276, 8.242, 0.0], [0.0, 0.0, 17.0]], "empty": ["Mo 3.09 -0.19 0.00", "S 4.68 -0.92 1.57", "S 4.68 -0.92 -1.57", "S -2.93 1.67 1.52", "S -2.93 1.67 -1.52", "Mo -1.41 2.75 0.00", "S -1.55 4.52 1.56", "S -1.55 4.52 -1.56", "Mo 1.41 2.75 0.00", "S 2.93 1.67 1.52", "S 2.93 1.67 -1.52", "S 1.55 4.52 1.56", "S 1.55 4.52 -1.56", "Mo -1.73 -2.60 0.00", "S 0.00 -3.36 1.51", "S 0.00 -3.36 -1.51", "Mo 1.73 -2.60 0.00", "S 3.16 -3.60 1.57", "S 3.16 -3.60 -1.57", "S -3.16 -3.60 1.57", "S -3.16 -3.60 -1.57", "S -4.68 -0.92 1.57", "S -4.68 -0.92 -1.56", "Mo -3.09 -0.19 0.00"], "landing_from_above": ["Ta 0.00 0.00 0.73", "Mo 2.87 -0.18 -0.03", "S 4.57 -0.84 1.52", "S 4.61 -0.90 -1.57", "S -1.91 1.10 1.85", "S -2.93 1.70 -1.45", "Mo -1.26 2.58 -0.01", "S -1.56 4.37 1.53", "S -1.52 4.43 -1.56", "Mo 1.27 2.57 -0.01", "S 1.92 1.10 1.84", "S 2.93 1.70 -1.47", "S 1.56 4.37 1.52", "S 1.52 4.43 -1.56", "Mo -1.58 -2.38 -0.03", "S 0.01 -2.22 1.83", "S 0.00 -3.39 -1.49", "Mo 1.58 -2.39 -0.04", "S 3.01 -3.53 1.51", "S 3.08 -3.55 -1.56", "S -3.01 -3.54 1.51", "S -3.08 -3.54 -1.56", "S -4.57 -0.84 1.52", "S -4.60 -0.90 -1.57", "Mo -2.86 -0.19 -0.01"], "top_of_the_path": ["Ta -0.29 0.16 0.06", "Mo 2.90 -0.02 -0.02", "S 4.55 -0.85 1.52", "S 4.56 -0.86 -1.55", "S -1.62 0.93 1.76", "S -2.60 1.50 -1.30", "Mo -1.14 2.80 0.10", "S -1.51 4.55 1.62", "S -1.51 4.49 -1.53", "Mo 1.40 2.80 -0.04", "S 2.90 1.76 1.54", "S 2.93 1.76 -1.58", "S 1.56 4.55 1.55", "S 1.55 4.58 -1.59", "Mo -1.72 -2.61 -0.04", "S -0.07 -3.39 1.54", "S -0.06 -3.42 -1.58", "Mo 1.47 -2.50 -0.03", "S 3.01 -3.52 1.52", "S 3.02 -3.52 -1.55", "S -3.16 -3.63 1.55", "S -3.19 -3.63 -1.59", "S -4.69 -0.97 1.62", "S -4.64 -0.94 -1.53", "Mo -2.99 -0.41 0.10"]}, "run_times": ["relaxation with r²SCAN+rVV10 in our DFT code (3 atoms): 6 s on 8 vCPUs (AMD EPYC).", "starting structures, relaxed by the learned potential PET-MAD-S 1.6 (74 atoms): 49 s on 4 vCPUs (AMD EPYC).", "r²SCAN+rVV10 relaxations in our DFT code, with searches for lower electronic states, 25 runs (74 to 75 atoms): 299 to 1,547 s each on 16 vCPUs (AMD EPYC, Intel Xeon).", "a search for resting places and paths, by the learned potential PET-MAD-S 1.6 (75 atoms): 404 s on 8 vCPUs (AMD EPYC).", "r²SCAN+rVV10 climbing elastic band in our DFT code, with a search for lower electronic states at its top, 3 runs (75 atoms): 899 to 1,620 s each on 16 vCPUs (AMD EPYC, Intel Xeon).", "single points in our DFT code, with searches for lower electronic states, by r²SCAN+rVV10, rev-vdW-DF2, RPBE, 4 runs (1 to 75 atoms): 84 to 1,151 s each on 16 vCPUs (AMD EPYC, Intel Xeon).", "HSE06+rVV10 single point in our DFT code, started from r²SCAN+rVV10's, with searches for lower electronic states, 4 runs (1 to 75 atoms): 16 to 161 s each on one H200.", "single points in our DFT code, with searches for lower electronic states, by r²SCAN+rVV10 (74 atoms): 840 s on 16 vCPUs (Intel Xeon).", "r²SCAN+rVV10 relaxation of the solid metal in our DFT code (1 atoms): 20 s on 8 vCPUs (AMD EPYC)."]}